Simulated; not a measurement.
{"title": "The residual resistivity of amorphous Ta72Si18N10", "composition, at.%": {"Ta": 72.1, "Si": 17.9, "N": 10.0}, "series": ["The residual resistivity of amorphous Ta–Si–N with Ta:Si about 4:1", "The residual resistivity of amorphous Ta–Si–N with about 10 at.% N"], "method": "The Kubo–Greenwood formula, summed by our own script on the levels and velocities of plane-wave PAW DFT in VASP 6.6.1, in r²SCAN, PBEsol and LDA, all on structures that PBEsol relaxed at 520 eV on 2×2×2 k-points. Each method has one self-consistent run on each cell, on 8 other inequivalent k-points, at 400 eV, with a Gaussian smearing of 0.1 eV and the PBE PAW datasets N, Si and Ta. The runs have no spin, and no moments were tried. A periodic cell conducts perfectly by itself, so each one's conductivity, as a mean over directions, was summed with an added scattering rate η of 0.1 to 0.5 eV (a Lorentzian's half width), and fitted to 1/(ρ + aη) + cη. The result is the cells' mean ρ, and the extrapolation is our own. The atoms are at rest, so it leaves out phonons, as well as grain boundaries, surfaces, spin–orbit coupling and localisation beyond the cell.", "structures found by": "Three glasses of 140 atoms in a cube were quenched on the learned potential PET-MAD-XS, which has no spin, with every mass set to 40 u. Each random packing was held at 4200 K for 4 ps, cooled to 1260 K at a fixed volume, in 20 ps, and then further at zero pressure. The learned potential PET-MAD relaxed its atoms, and PBEsol then relaxed those and its volume. That is a far faster quench than any real one, and a deposited film may be less dense, differently ordered, partly crystalline or of several phases.", "our tests": "We haven't tested the size of the glass's cell, or the speed of its quench.", "lab check": "This method missed its lab check on glasses. r²SCAN (or PBEsol, for one with moments) was off by a factor of 1.5 on average, where our limit for passing is 1.35, against the measured resistivities of 14 amorphous alloys of transition metals with Si, Al or N. It was too low for 12 of them, and sevenfold too low for the richest in Si. It also put two of Ti with Si in the wrong order, among three pairs that differ only in composition. All were of two elements, only one had N, and none had Cu, Ru, Rh, Ir, B, C, O or two transition metals.", "doubts": ["Some of these results are doubtful; see the notes after them."], "results": {"r²SCAN": {"the residual resistivity, in µΩ·cm": 189, "the same from each cell alone, µΩ·cm": [191, 184, 191], "the same from η of 0.2 to 0.6 eV, µΩ·cm": 186, "states at the Fermi level, per eV and atom": 0.52}, "PBEsol": {"the residual resistivity, in µΩ·cm": 176, "the same from each cell alone, µΩ·cm": [179, 171, 176], "the same from η of 0.2 to 0.6 eV, µΩ·cm": 174, "states at the Fermi level, per eV and atom": 0.58}, "LDA": {"the residual resistivity, in µΩ·cm": 172, "the same from each cell alone, µΩ·cm": [176, 168, 172], "the same from η of 0.2 to 0.6 eV, µΩ·cm": 170, "states at the Fermi level, per eV and atom": 0.58}}, "the methods' range, as % of their mean": 9, "each element's rough share of the states at the Fermi level within the atoms' spheres, in r²SCAN, %": {"Ta": 97, "Si": 2, "N": 1}, "the relaxed cells, in PBEsol": {"density, g/cm³": 14.3, "shortest and typical distance from an atom of the first element to the nearest of the second, Å": {"N–N": [2.6, 3.2], "N–Si": [2.72, 3.34], "N–Ta": [2.01, 2.07], "Si–Si": [2.35, 3.05], "Si–Ta": [2.44, 2.54], "Ta–Ta": [2.56, 2.76]}}, "the first cell": {"vectors, Å": [[13.07, 0.0, 0.0], [0.0, 13.07, 0.0], [0.0, 0.0, 13.07]], "atoms, Å": [["N", 5.55, 2.35, 0.08], ["N", 6.34, 6.23, 8.72], ["N", 9.04, 11.31, 0.29], ["N", 0.85, 2.77, 5.48], ["N", 11.59, 3.26, 12.88], ["N", 10.93, 2.46, 2.86], ["N", 9.34, 3.48, 5.04], ["N", 10.11, 8.45, 2.9], ["N", 9.18, 3.62, 9.1], ["N", 8.56, 1.17, 10.71], ["N", 11.09, 13.04, 9.24], ["N", 12.36, 11.18, 12.39], ["N", 5.18, 8.25, 2.34], ["N", 7.53, 11.14, 3.76], ["Si", 8.14, 6.02, 13.01], ["Si", 12.53, 6.65, 6.44], ["Si", 2.7, 1.03, 7.86], ["Si", 7.7, 11.61, 7.33], ["Si", 5.03, 1.93, 4.01], ["Si", 0.99, 1.07, 2.59], ["Si", 2.88, 5.04, 0.52], ["Si", 12.83, 3.11, 9.32], ["Si", 6.2, 2.04, 8.13], ["Si", 6.66, 3.64, 6.39], ["Si", 10.71, 6.85, 10.15], ["Si", 9.81, 8.88, 9.08], ["Si", 3.24, 5.49, 9.96], ["Si", 6.07, 8.87, 10.9], ["Si", 5.55, 5.45, 0.2], ["Si", 1.91, 8.95, 12.42], ["Si", 3.81, 11.25, 3.38], ["Si", 10.63, 12.59, 3.22], ["Si", 1.54, 12.27, 6.66], ["Si", 2.46, 2.46, 11.42], ["Si", 12.51, 5.6, 3.84], ["Si", 3.39, 6.45, 4.85], ["Si", 13.03, 11.98, 2.74], ["Si", 8.0, 7.89, 5.75], ["Si", 3.23, 9.3, 8.13], ["Ta", 0.86, 10.28, 7.89], ["Ta", 5.11, 4.51, 4.35], ["Ta", 6.8, 0.81, 12.14], ["Ta", 9.11, 12.39, 11.57], ["Ta", 0.63, 5.55, 8.66], ["Ta", 2.87, 11.44, 12.53], ["Ta", 7.28, 3.52, 12.9], ["Ta", 8.16, 5.34, 5.07], ["Ta", 5.14, 12.87, 7.41], ["Ta", 9.59, 9.36, 1.1], ["Ta", 0.54, 10.52, 10.78], ["Ta", 7.61, 2.65, 4.09], ["Ta", 6.4, 9.91, 2.58], ["Ta", 4.54, 3.41, 1.73], ["Ta", 12.65, 9.55, 0.57], ["Ta", 0.02, 0.41, 8.5], ["Ta", 9.17, 4.88, 10.94], ["Ta", 9.92, 0.05, 7.48], ["Ta", 1.94, 5.05, 2.98], ["Ta", 7.35, 8.11, 8.36], ["Ta", 4.3, 6.38, 2.18], ["Ta", 11.84, 12.76, 11.14], ["Ta", 5.8, 6.03, 6.6], ["Ta", 1.67, 7.28, 1.26], ["Ta", 10.56, 7.07, 12.75], ["Ta", 1.41, 4.88, 11.55], ["Ta", 5.42, 11.75, 11.04], ["Ta", 8.89, 12.01, 4.99], ["Ta", 7.31, 10.39, 12.77], ["Ta", 4.18, 2.8, 6.68], ["Ta", 6.71, 10.14, 5.48], ["Ta", 6.56, 7.77, 0.73], ["Ta", 3.5, 8.76, 3.67], ["Ta", 1.86, 2.72, 0.93], ["Ta", 3.38, 0.22, 5.19], ["Ta", 8.5, 8.06, 11.3], ["Ta", 10.22, 4.44, 3.22], ["Ta", 8.06, 5.2, 8.27], ["Ta", 13.02, 7.37, 11.58], ["Ta", 9.04, 2.76, 7.11], ["Ta", 0.48, 0.76, 5.0], ["Ta", 1.78, 0.17, 10.67], ["Ta", 4.69, 7.45, 9.09], ["Ta", 3.64, 9.66, 10.65], ["Ta", 10.93, 4.67, 8.5], ["Ta", 10.89, 9.67, 11.33], ["Ta", 2.34, 3.26, 9.0], ["Ta", 9.12, 1.86, 1.86], ["Ta", 6.33, 1.28, 1.81], ["Ta", 7.41, 2.9, 10.2], ["Ta", 4.19, 9.23, 0.71], ["Ta", 8.12, 10.6, 9.81], ["Ta", 4.5, 1.37, 9.92], ["Ta", 10.97, 11.94, 0.74], ["Ta", 2.54, 2.65, 4.15], ["Ta", 11.85, 11.94, 5.9], ["Ta", 5.26, 11.89, 1.06], ["Ta", 12.92, 4.66, 0.85], ["Ta", 11.98, 1.67, 1.19], ["Ta", 12.39, 8.2, 8.79], ["Ta", 9.86, 1.96, 12.26], ["Ta", 3.13, 11.78, 8.9], ["Ta", 11.43, 9.94, 3.46], ["Ta", 12.31, 2.51, 6.83], ["Ta", 10.45, 1.96, 9.58], ["Ta", 6.21, 7.29, 3.98], ["Ta", 8.88, 6.91, 2.37], ["Ta", 1.21, 4.79, 5.7], ["Ta", 1.82, 10.22, 1.92], ["Ta", 10.42, 1.65, 4.79], ["Ta", 5.64, 10.27, 8.42], ["Ta", 1.9, 7.75, 9.76], ["Ta", 3.46, 0.49, 2.32], ["Ta", 9.99, 7.02, 7.32], ["Ta", 12.8, 3.11, 3.6], ["Ta", 5.26, 4.32, 8.83], ["Ta", 1.18, 10.64, 4.66], ["Ta", 5.97, 12.57, 4.04], ["Ta", 4.03, 0.98, 12.76], ["Ta", 11.81, 4.65, 11.26], ["Ta", 10.61, 7.33, 4.62], ["Ta", 0.54, 7.95, 3.86], ["Ta", 8.18, 12.14, 2.02], ["Ta", 13.01, 2.14, 11.66], ["Ta", 7.43, 0.18, 9.28], ["Ta", 4.62, 3.7, 11.67], ["Ta", 7.24, 0.86, 6.11], ["Ta", 3.77, 7.03, 12.04], ["Ta", 3.18, 5.66, 7.38], ["Ta", 12.17, 9.16, 6.1], ["Ta", 9.55, 9.89, 6.69], ["Ta", 0.79, 12.74, 0.34], ["Ta", 1.79, 8.02, 6.41], ["Ta", 7.17, 4.79, 2.28], ["Ta", 3.69, 10.7, 6.02], ["Ta", 4.76, 8.34, 6.27], ["Ta", 11.79, 7.21, 1.95], ["Ta", 11.34, 10.99, 8.8], ["Ta", 10.96, 4.63, 5.8], ["Ta", 6.5, 5.98, 10.87], ["Ta", 9.95, 4.44, 0.59]]}, "notes_on_the_results": {"doubts": ["Its Si atoms have on average 0.0 N within 2.2 Å. So fast a quench keeps much of the melt's chemical order, and a real film may have more such bonds, and another resistivity."]}, "run_times": ["melting and quenching, on the learned potential PET-MAD-XS, 3 runs (140 atoms): 666 to 1,262 s each on 4 vCPUs (AMD EPYC, Intel Xeon).", "relaxations with the learned potential PET-MAD, and not DFT, 3 runs (140 atoms): 20 to 37 s each on 4 vCPUs (AMD EPYC, Intel Xeon).", "PBEsol relaxation, in VASP, 6 runs (140 atoms): 293 to 2,540 s each on 32 vCPUs (AMD EPYC, Intel Xeon).", "r²SCAN single point with optical matrix elements, in VASP, 3 runs (140 atoms): 767 to 991 s each on 32 vCPUs (AMD EPYC, Intel Xeon).", "PBEsol single point with optical matrix elements, in VASP, 3 runs (140 atoms): 507 to 652 s each on 32 vCPUs (AMD EPYC, Intel Xeon).", "LDA single point with optical matrix elements, in VASP, 3 runs (140 atoms): 526 to 917 s each on 32 vCPUs (AMD EPYC)."]}